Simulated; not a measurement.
{"formula": "C15H10BrClO2S", "space_group": "P-1", "property": "refractive index and optical absorption", "method": {"name": "r²SCAN+rVV10 by independent particles, moved to HSE06's gap, without excitons, local fields, phonons or spin–orbit coupling", "program": "dft", "known_error": "In our tests on three crystals of molecules or rare-gas atoms the refractive index was 6 to 9% too high, partly because their relaxed cells are denser than the measured ones."}, "notes": ["Local fields, which are strong in a molecule or a molecular ion, would lower the index most along its bonds, and can halve the birefringence, though they hardly changed a carbonate's.", "The onsets rest on HSE06's gap, which is too narrow in such crystals, and leave out excitons, which lower a real edge and so take back much of that error, or reverse it. In our two tests, that gap lay 0.3 and 0.4 eV above the measured edge of absorption.", "Coordinates of k are in the reciprocal axes of the conventional cell.", "The remaining notes are on the crystal's structure and ground state.", "In a crystal of molecules, the gap in r²SCAN+rVV10 was typically 35 to 45% narrower than by G₀W₀ in our tests."], "values": {"refractive_index_at_long_wavelengths": 1.84, "electronic_permittivity": 3.39, "refractive_index_at_589_nm": 1.9, "refractive_index_at_589_nm_by_polarisation": {"at 35° from c": 1.8, "at 55° from c": 1.87, "at 37° from b": 2.02}, "birefringence_at_long_wavelengths": 0.192, "birefringence_at_589_nm": 0.218, "abbe_number": 20, "onset_of_direct_absorption_at_1_per_μm_eV": 4.38, "onset_above_band_gap_eV": 0.05, "onset_of_direct_absorption_at_10_per_μm_eV": 4.41, "direct_absorption_at_589_nm_per_μm": 0, "efficiency_of_an_ideal_solar_cell_0.5_μm_thick_by_direct_absorption_percent": 0.0}, "structure": {"cell": {"a": 6.356, "b": 9.67, "c": 11.663, "alpha": 99.69, "beta": 91.28, "gamma": 104.35}, "sites": [["C", "2i", 0.0159, 0.4392, 0.2924], ["C", "2i", 0.0513, 0.9789, 0.8322], ["C", "2i", 0.0737, 0.2321, 0.8894], ["C", "2i", 0.1434, 0.7969, 0.0854], ["C", "2i", 0.1728, 0.122, 0.8483], ["C", "2i", 0.1678, 0.0507, 0.1451], ["C", "2i", 0.1699, 0.3771, 0.3496], ["C", "2i", 0.2651, 0.9407, 0.1032], ["C", "2i", 0.3032, 0.2923, 0.3061], ["C", "2i", 0.3399, 0.3362, 0.5014], ["C", "2i", 0.3525, 0.8072, 0.4673], ["C", "2i", 0.4072, 0.3367, 0.6146], ["C", "2i", 0.418, 0.2642, 0.4037], ["C", "2i", 0.4238, 0.8097, 0.5811], ["C", "2i", 0.4355, 0.7373, 0.3705], ["H", "2i", 0.032, 0.5513, 0.3347], ["H", "2i", 0.0469, 0.4354, 0.2006], ["H", "2i", 0.1284, 0.8916, 0.8043], ["H", "2i", 0.1527, 0.6214, 0.703], ["H", "2i", 0.2164, 0.7104, 0.0495], ["H", "2i", 0.3431, 0.1479, 0.8303], ["H", "2i", 0.3422, 0.3922, 0.6884], ["H", "2i", 0.3594, 0.8672, 0.654], ["H", "2i", 0.3726, 0.7394, 0.2839], ["H", "2i", 0.4341, 0.9675, 0.0825], ["O", "2i", 0.1885, 0.4036, 0.4683], ["O", "2i", 0.4501, 0.766, 0.8664], ["S", "2i", 0.3198, 0.2365, 0.1563], ["Br", "2i", 0.246, 0.4266, 0.9162], ["Cl", "2i", 0.1493, 0.8924, 0.4432]], "relaxed_in": "r²SCAN+rVV10", "starting_structure": "a measured one from the Crystallography Open Database"}, "ground_state": {"method": "r²SCAN+rVV10", "program": "dft", "energy_above_hull_meV_per_atom": 270, "magnetic_order": "none"}, "notes_on_the_results": {"notes": ["Every transition is moved up by 0.76 eV, which makes the least direct gap 4.38 eV, as in HSE06. The band gap in HSE06 is 4.33 eV, and without phonons nothing is absorbed between the two.", "The transition across r²SCAN+rVV10's least direct gap, at the zone-boundary point k = (0, 0.5, −0.5), is allowed: its Kane energy 2|p|²/m is 1.18 eV, as a mean over polarisations. That is summed over the 2 transitions within about 0.03 eV of the lowest.", "The polarisations' onsets lie close together: their spread, from where one reaches 1 per μm to where all do, is 0.07 eV.", "Up to 11 eV, the mean ε₂, smoothed by 0.1 eV, has peaks of 4.5 at 4.9 eV, 4.3 at 5.8 eV, 1.8 at 7.5 eV and 2.1 at 9.6 eV."]}, "run_times": {"this_property": ["HSE06 single point with band energies (60 atoms, 12 k-points, bands at 6 k-points): 77 s on 32 vCPUs (Intel Xeon).", "r²SCAN+rVV10 single point with independent-particle optics (60 atoms, 30 k-points, 259 bands, k·p interpolation between the k-points): 68 s on 16 vCPUs (Intel Xeon).", "r²SCAN+rVV10 single point with independent-particle optics (60 atoms, 30 k-points, 1 k-point for the optics, 95 empty bands): 28 s on 16 vCPUs (AMD EPYC).", "Together these used 67 vCPU-minutes."]}}